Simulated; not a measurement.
{"formula": "BaSrCoF6", "space_group": "P-31c", "property": "phonon spectrum", "method": {"name": "harmonic phonons by finite displacements in r²SCAN+U", "program": "Our DFT code for the forces and phonopy 4.13 for the interpolation, with our own scripts for the force constants and sums", "known_error": "In our tests of r²SCAN, 11 of 136 crystals with a measured structure had an imaginary mode, and in 7 crystals whose lowest mode was at 20i to 73i cm⁻¹, VASP's lay within 9 cm⁻¹ of it."}, "notes": ["The force constants are from frozen waves at 4 distinct wavevectors, on a superlattice that is at least 11 Å across.", "The LO–TO splitting is from Born charges and ε∞ found by perturbation theory in our DFT code with PBEsol+U, on the crystal as relaxed in PBEsol+U, with a U of 3.32 eV on Co, so the longitudinal modes and the highest frequency are less sure than the rest.", "The optical frequencies at Γ are without the shift of the longitudinal modes.", "The zone's boundary is listed only where a wave doubles the cell.", "The dispersion's lines are in the reciprocal axes of the conventional cell, and run from Γ up to the wave that doubles the primitive cell. A point with * is interpolated, which is least sure for the lowest branches, and can make a real mode imaginary. At ζ = 0 the longitudinal modes have their shift for that direction.", "A negative frequency is an imaginary one.", "The remaining notes are on the crystal's structure and ground state.", "In our tests on five chlorides and bromides, the gap in r²SCAN with a U was up to 1.5 eV too narrow. We have tested no fluoride, whose gap may be several eV too narrow.", "r²SCAN+U can choose the wrong magnetic order, or give one to a crystal that really has none."], "caution": "Some of these results are doubtful; see the notes after them.", "values": {"has_imaginary_modes": true, "most_imaginary_frequency_cm-1": -38, "most_imaginary_at": "Γ", "highest_frequency_cm-1": 432, "optical_frequencies_at_gamma_cm-1": [-38, 67, 67, 70, 73, 73, 74, 88, 88, 99, 99, 107, 114, 114, 115, 158, 158, 172, 172, 175, 187, 193, 200, 212, 212, 214, 214, 252, 252, 259, 259, 274, 274, 278, 278, 279, 293, 300, 300, 307, 307, 319, 336, 343, 347, 347, 354, 354, 416, 420, 420], "highest_longitudinal_frequency_at_gamma_cm-1": 432, "frequencies_at_zone_boundary_cm-1": {"M": [-31, 19, 39, 41, 52, 59, 67, 72, 81, 82, 83, 92, 94, 99, 106, 115, 125, 136, 155, 159, 160, 167, 169, 181, 182, 201, 204, 210, 213, 215, 253, 259, 259, 260, 276, 278, 282, 285, 289, 300, 304, 307, 314, 320, 324, 338, 341, 350, 354, 370, 382, 416, 420, 422], "L": [18, 18, 40, 40, 49, 49, 65, 65, 77, 77, 89, 89, 101, 101, 115, 115, 126, 126, 158, 158, 160, 160, 174, 174, 195, 195, 210, 210, 212, 212, 258, 258, 259, 259, 280, 280, 285, 285, 287, 287, 304, 304, 320, 320, 327, 327, 349, 349, 360, 360, 402, 402, 421, 421], "A": [41, 41, 41, 41, 49, 49, 70, 70, 85, 85, 85, 85, 106, 106, 106, 106, 111, 111, 166, 166, 166, 166, 178, 178, 201, 201, 213, 213, 213, 213, 255, 255, 255, 255, 276, 276, 276, 276, 294, 294, 303, 303, 303, 303, 340, 340, 351, 351, 351, 351, 418, 418, 420, 420]}, "dispersion_cm-1": {"(ζ, 0, 0)": {"ζ = 0": [-38, 0, 0, 0, 67, 69, 70, 73, 73, 74, 88, 89, 99, 99, 107, 114, 115, 125, 158, 171, 172, 172, 175, 187, 193, 200, 212, 214, 214, 215, 252, 252, 259, 259, 274, 276, 278, 278, 279, 293, 300, 307, 307, 319, 330, 336, 343, 347, 354, 354, 416, 420, 420, 432], "ζ = 1/4*": [-28, 23, 36, 47, 58, 61, 62, 65, 77, 80, 90, 91, 94, 103, 105, 106, 118, 125, 158, 160, 169, 173, 178, 185, 191, 197, 209, 211, 212, 215, 256, 256, 257, 259, 276, 278, 279, 281, 284, 292, 305, 306, 307, 322, 323, 344, 347, 348, 352, 361, 397, 419, 419, 428], "ζ = 1/2": [-31, 19, 39, 41, 52, 59, 67, 72, 81, 82, 83, 92, 94, 99, 106, 115, 125, 136, 155, 159, 160, 167, 169, 181, 182, 201, 204, 210, 213, 215, 253, 259, 259, 260, 276, 278, 282, 285, 289, 300, 304, 307, 314, 320, 324, 338, 341, 350, 354, 370, 382, 416, 420, 422]}, "(ζ, ζ, 0)": {"ζ = 0": [-38, 0, 0, 0, 67, 69, 70, 73, 73, 74, 88, 89, 99, 99, 107, 114, 115, 125, 158, 171, 172, 172, 175, 187, 193, 200, 212, 214, 214, 215, 252, 252, 259, 259, 274, 276, 278, 278, 279, 293, 300, 307, 307, 319, 330, 336, 343, 347, 354, 354, 416, 420, 420, 432], "ζ = 1/3*": [32, 32, 44, 44, 56, 56, 58, 64, 70, 70, 76, 84, 99, 103, 120, 120, 129, 129, 150, 150, 174, 174, 175, 180, 184, 184, 202, 202, 212, 223, 252, 255, 263, 263, 280, 280, 285, 285, 285, 297, 302, 308, 308, 326, 326, 326, 346, 346, 371, 371, 382, 407, 421, 421], "ζ = 1/2": [-31, 19, 39, 41, 52, 59, 67, 72, 81, 82, 83, 92, 94, 99, 106, 115, 125, 136, 155, 159, 160, 167, 169, 181, 182, 201, 204, 210, 213, 215, 253, 259, 259, 260, 276, 278, 282, 285, 289, 300, 304, 307, 314, 320, 324, 338, 341, 350, 354, 370, 382, 416, 420, 422]}, "(0, 0, ζ)": {"ζ = 0": [0, 0, 0, 53, 67, 67, 70, 73, 73, 74, 88, 88, 99, 99, 111, 114, 114, 115, 158, 158, 172, 172, 175, 190, 193, 200, 212, 212, 214, 214, 252, 252, 259, 259, 274, 274, 278, 278, 293, 295, 300, 300, 307, 307, 336, 343, 347, 347, 354, 354, 416, 418, 420, 420], "ζ = 1/4*": [21, 21, 27, 59, 59, 59, 64, 74, 75, 75, 94, 94, 96, 96, 110, 112, 112, 114, 161, 161, 170, 170, 174, 185, 196, 202, 212, 212, 214, 214, 252, 252, 257, 257, 275, 275, 278, 278, 293, 295, 301, 301, 306, 306, 337, 342, 348, 348, 353, 353, 417, 418, 420, 420], "ζ = 1/2": [41, 41, 41, 41, 49, 49, 70, 70, 85, 85, 85, 85, 106, 106, 106, 106, 111, 111, 166, 166, 166, 166, 178, 178, 201, 201, 213, 213, 213, 213, 255, 255, 255, 255, 276, 276, 276, 276, 294, 294, 303, 303, 303, 303, 340, 340, 351, 351, 351, 351, 418, 418, 420, 420]}}, "density_of_states": {"bin_width_cm-1": 25, "percent_of_modes": [2, 6, 8, 9, 7, 2, 8, 7, 7, 0, 8, 11, 8, 7, 4, 1, 6, 0], "percent_imaginary": 0.8}, "mean_frequency_cm-1": null, "zero_point_energy_meV_per_atom": null, "vibrational_entropy_J_per_K_mol_atoms": null, "isochoric_heat_capacity_J_per_K_mol_atoms": null}, "structure": {"cell": {"a": 5.927, "c": 10.656}, "sites": [["Ba", "2b", 0, 0, 0], ["Sr", "2c", "1/3", "2/3", 0.25], ["Co", "2d", "2/3", "1/3", 0.25], ["F", "12i", 0.0438, 0.3782, 0.6429]], "relaxed_in": "r²SCAN+U (U = 2.3 eV on Co)", "starting_structure": "a calculated one from the Alexandria database"}, "ground_state": {"method": "r²SCAN+U", "program": "our DFT code", "energy_above_hull_meV_per_atom": 108, "magnetic_order": "ferromagnetic", "kind_of_order_is_decided_in_this_method": false}, "notes_on_the_results": {"notes": ["There are imaginary modes at 2 of the 4 wavevectors that were calculated. The lowest calculated mode is 38i cm⁻¹ at Γ. It has 67% of its kinetic energy on F, 14% on Ba and 10% on Sr. F moves furthest. So the crystal would distort at 0 K, unless zero-point motion prevents it. Heat can make such a structure stable, which harmonic phonons can't show.", "The sums over the modes don't count as values, since they need every mode to be real. With every imaginary mode, which is 0.8% of all, taken as a real one of the same size, the sums over the zone give a mean frequency of 209 cm⁻¹, a zero-point energy of 38.9 meV per atom, and at 298 K an entropy of 31.6 and a heat capacity of 22.5 J/(K·mol of atoms). The lowest gap in the spectrum runs from 138 to 145 cm⁻¹.", "The forces are those of its calculated ferromagnetic order at 0 K.", "The remaining notes are on the crystal's structure and ground state.", "The magnetic order is undecided, since the lowest states are too close to rank with confidence."]}, "run_times": {"this_property": ["Our DFT code, r²SCAN+U single point (18 atoms, 4×4×4 k-mesh, spin-polarised): 32 s on 4 vCPUs (AMD EPYC).", "Our DFT code, r²SCAN+U single point, 47 runs (spin-polarised): from 27 s (18 atoms, 4×4×4 k-mesh) to 84 s (36 atoms, 32 k-points) on 16 vCPUs (AMD EPYC), summing to 45 min.", "Our DFT code, PBEsol+U single point, 5 runs (18 atoms, spin-polarised): from 11 s (48 k-points) to 30 s (150 k-points) on 4 vCPUs (AMD EPYC), summing to 81 s.", "Our DFT code, PBEsol+U search for the lowest filling of the orbitals, 2 runs (18 atoms, 12 k-points, spin-polarised, light settings): 8 to 67 s each on 4 vCPUs (AMD EPYC).", "Our DFT code, PBEsol+U relaxation (18 atoms, 48 k-points, spin-polarised, 5 steps): 10 s on 16 vCPUs (AMD EPYC).", "Our DFT code, PBEsol+U single point with band energies, 2 runs (18 atoms, 150 k-points, spin-polarised): 16 s (bands at 21 k-points) and 17 s (bands at 38 k-points) on 16 vCPUs (AMD EPYC).", "Our DFT code, PBEsol+U DFPT permittivity and Born charges with their ground state (18 atoms, 48 k-points, further k-points of its own for the field's response, spin-polarised): 67 s on 16 vCPUs (AMD EPYC).", "phonopy, phonon spectrum and thermal properties from given force constants (18 atoms): 5 s on 4 vCPUs (AMD EPYC).", "phonopy, phonon density of states from given force constants (18 atoms): 3 s on 4 vCPUs (AMD EPYC).", "phonopy, phonon dispersion from given force constants (18 atoms): 2 s on 4 vCPUs (AMD EPYC).", "Together these used 13 vCPU-hours."]}}